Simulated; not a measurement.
{"formula": "C8H18I4Si2", "space_group": "P-1", "property": "band gap", "method": {"name": "HSE06, without phonons or spin–orbit coupling, but for the values that name the coupling", "program": "dft", "known_error": ""}, "notes": ["The change that spin–orbit coupling makes to the gap is from HSE06 made self-consistent with it.", "Coordinates of k are in the reciprocal axes of the conventional cell."], "values": {"band_gap_eV": 3.86, "gap_type": "direct", "valence_top_at": "zone-boundary point k = (0, 0.5, −0.5)", "conduction_bottom_at": "zone-boundary point k = (0, 0.5, −0.5)", "least_direct_gap_eV": 3.86, "band_gap_with_spin_orbit_eV": 3.76, "least_direct_gap_with_spin_orbit_eV": 3.76}, "structure": {"cell": {"a": 7.658, "b": 7.988, "c": 8.704, "alpha": 100.56, "beta": 106.51, "gamma": 115.08}, "sites": [["Si", "2i", 0.023, 0.0567, 0.1438], ["C", "2i", 0.0768, 0.3168, 0.2451], ["C", "2i", 0.1252, 0.3578, 0.4357], ["C", "2i", 0.1147, 0.6634, 0.8407], ["C", "2i", 0.2682, 0.4659, 0.2245], ["H", "2i", 0.0084, 0.7428, 0.5426], ["H", "2i", 0.0777, 0.5129, 0.7788], ["H", "2i", 0.1527, 0.6881, 0.9765], ["H", "2i", 0.1615, 0.5086, 0.4941], ["H", "2i", 0.2617, 0.3465, 0.5022], ["H", "2i", 0.2555, 0.7653, 0.828], ["H", "2i", 0.235, 0.4515, 0.0907], ["H", "2i", 0.3085, 0.615, 0.2945], ["H", "2i", 0.4066, 0.451, 0.2761], ["I", "2i", 0.2945, 0.181, 0.8321], ["I", "2i", 0.3287, 0.0329, 0.3101]], "relaxed_in": "r²SCAN+rVV10", "starting_structure": "a measured one from the Crystallography Open Database"}, "ground_state": {"method": "r²SCAN+rVV10", "program": "dft", "energy_above_hull_meV_per_atom": 42, "band_gap_eV": 3.24, "band_gap_with_spin_orbit_eV": 3.16, "magnetic_order": "none"}, "run_times": {"this_property": ["HSE06 single point with band energies, 2 runs (32 atoms): 12 s (12 k-points, bands at 1 k-point) and 58 s (18 k-points, bands at 6 k-points) on 16 vCPUs.", "HSE06+SOC single point with band energies (32 atoms, 12 k-points, bands at 1 k-point): 32 s on 32 vCPUs (AMD EPYC).", "Together these used 36 vCPU-minutes."]}}